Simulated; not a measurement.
{"layers_of": "iPr-dad", "formula": "C8H16N2", "series": "Only the coverage changes.", "abbreviations": {"iPr-dad": "1,4-diisopropyl-1,4-diazabutadiene, C8H16N2"}, "face": "CoSi(100)", "about": "Part of a network of reactions for the thermal atomic layer deposition of CoSi on itself. The slab was cut from the crystal at rev-vdW-DF2's lattice (a = 4.419 Å), and is 7.5 Å thick, with its lowest 50% of atoms held and Co and Si outermost. In rev-vdW-DF2 it had the lowest surface energy, by only 1 to 3%, of 29 endings of 6 low-index faces that aren't polar, each in its smallest cell, at chemical potentials midway between those of the film's equilibria with its two neighbouring solids. In rev-vdW-DF2's tests of this slab with Cl, CO and an adatom, a finer k-mesh than the energies' moved an energy of adsorption by up to 0.008 eV (0.5%), a wider cell (where the site was the same) by 0.005 eV (0.3%), and more held layers by 0.01 eV (0.7%), where the percentages are of those energies' mean size. The clean slab has no moment in rev-vdW-DF2, but r²SCAN+rVV10 has a magnetic state that is 20 meV an atom lower, which isn't used.", "method": "Plane-wave PAW DFT in our DFT code. rev-vdW-DF2 made the structures and vibrations, from starts that learned potentials proposed, and r²SCAN+rVV10, optB88-vdW and RPBE are single points on those structures. optB88-vdW is close kin to rev-vdW-DF2, so their agreement shows little. RPBE has no dispersion, so it binds large fragments too weakly, to the slab and to each other. A star marks what is adsorbed. Energies are electronic, with no zero-point energy unless they say so. PET-MAD ran with D3 dispersion. The slab is Co64Si64, with its lowest 64 atoms held, in a cell of 1.56 nm² by 30 Å, with a dipole correction. Its k-mesh is 2×2 shifted for structures and 2×2 shifted for energies, which are extrapolated from a Gaussian smearing of 0.2 eV. Each energy had a search for lower electronic states. rev-vdW-DF2's also tested for a magnet, and the other methods have spin only where it found one. Each layer is the lowest that was found with every copy whole and touching the slab, and with no atom of the slab over about 1.8 Å from its site. It has to repeat with the cell, so an order that doesn't fit is missed. Copies may not come within bonding distance, of about 1.25 single bonds, except by metal, Si or B atoms, or as bare P. Nothing here tests a layer against breaking up, or against a compound of the film. The cell holds only a few copies, and some counts can't pack evenly in it. So where the binding jumps, and by how much, depends on the cell as well as on the ligand. ", "known_errors": ["Against 9 binding energies of H, O and small molecules on Ru, Rh and Ir, derived from measurements, the mean absolute error was 0.33 eV (29% of the mean size) in rev-vdW-DF2, 0.49 (43%) in r²SCAN+rVV10, 0.33 (29%) in optB88-vdW and 0.29 (25%) in RPBE. In rev-vdW-DF2, all of them were too strong. RPBE's error is mostly that of NH₃ and two alkanes, which it binds too weakly or not at all. In rev-vdW-DF2, 7 differences between them of over 0.2 eV (0.61 on average) were 25% off, and 100% had the right sign. So rev-vdW-DF2 missed our pass mark (0.2 eV and 25%, with differences under 50% off and 85% right in sign). Trends between faces are barely tested. No measured case had a halogen, a precursor or a large ligand, or was on Mo or a compound.", "Against the 7 densest layers seen in vacuum on Ru and Rh, the mean absolute error was 0.10 of a layer (17% of the mean size) in rev-vdW-DF2, 0.14 (23%) in r²SCAN+rVV10, 0.10 (17%) in optB88-vdW and 0.08 (14%) in RPBE. Ours end where one more molecule binds by under 30 kT, partly at assumed temperatures, and Cl's and Br's were 56% and 31% too dense in rev-vdW-DF2, though slow sticking may limit the measured ones. Against 2 measured falls of binding with coverage on Ru, the mean absolute error was 0.18 eV (41% of the mean size) in rev-vdW-DF2, 0.15 (34%) in r²SCAN+rVV10, 0.18 (40%) in optB88-vdW and 0.07 (16%) in RPBE. So rev-vdW-DF2 met our pass mark (20% in the layers, and 0.2 eV and 50% in the falls). No measured case was of a large ligand, or on Mo or a compound.", "For 42 random fragments and faces, a search twice as long from another seed differed by 0.010 eV a copy on average over 216 counts (4% of their mean change with coverage), and 0.24 at worst, where no atom of the slab had moved by over 0.8 Å. Where one had, it was 0.037 eV a copy on average over 69 counts (11% of their mean change with coverage), and 0.23 at worst.", "In 54 random cases with no spin in the narrower cells, VASP's r²SCAN+rVV10 gave the changes in a copy's mean energy with coverage within 0.011 eV of this program's on average (2.4% of their mean size), and 0.05 eV at worst."], "search": "At each count the learned potential PET-MAD began 48 to 96 relaxations, of ordered and random arrangements and of changes to the lowest. Another learned potential also ranked the lowest, with short anneals. DFT relaxed up to 5 of each count, and a lower one may exist.", "reaction": "iPr-dad(g) → iPr-dad*", "how_to_read": "A further copy's energy is the mean for those added since the row before. Structures have z from the clean slab's highest atom, and leave out H. Distances between copies leave out H.", "clean_face_in_rev-vdW-DF2": {"sides_Å": [[12.5, 0.0], [0.0, 12.5]], "repeats_of_its_smallest_cell": 8, "work_function_eV": 4.79, "highest_atoms_Å": "Si 10.94 6.82 -2.17; Si 4.69 6.82 -2.17; Si 7.82 3.70 -2.17; Si 10.94 0.57 -2.17; Si 1.57 3.70 -2.17; Si 4.69 0.57 -2.17; Si 7.82 9.95 -2.17; Si 1.57 9.95 -2.17; Co 8.74 7.79 -2.16; Co 2.49 7.79 -2.16; Co 5.61 4.66 -2.16; Co 8.73 1.54 -2.16; Co 11.86 4.66 -2.16; Co 2.49 1.54 -2.16; Co 5.61 10.91 -2.16; Co 11.86 10.91 -2.16; Co 7.86 5.62 -0.86; Co 1.61 5.62 -0.86; Co 4.73 2.49 -0.86; Co 7.86 11.87 -0.86; Co 10.98 2.49 -0.86; Co 1.61 11.87 -0.86; Co 4.73 8.74 -0.86; Co 10.98 8.74 -0.86; Si 9.98 4.67 -0.64; Si 3.73 4.67 -0.64; Si 6.86 1.55 -0.64; Si 9.98 10.92 -0.64; Si 0.61 1.55 -0.64; Si 3.73 10.92 -0.64; Si 6.86 7.80 -0.64; Si 0.61 7.80 -0.64; Si 9.47 7.20 0.00; Si 3.22 7.20 0.00; Si 6.35 4.07 0.00; Si 9.47 0.95 0.00; Si 0.10 4.07 0.00; Si 3.22 0.95 0.00; Si 6.35 10.32 0.00; Si 0.10 10.32 0.00; Co 11.59 6.20 -0.07; Co 5.34 6.20 -0.06; Co 8.46 3.08 -0.06; Co 11.59 12.45 -0.06; Co 2.21 3.08 -0.06; Co 5.34 12.45 -0.06; Co 8.46 9.32 -0.06; Co 2.21 9.32 -0.06"}, "layers": [{"copies": 1, "per_nm²": 0.6, "each_further_copy_eV": {"rev-vdW-DF2": -2.8, "r²SCAN+rVV10": -3.16, "optB88-vdW": -2.74, "RPBE": -0.52, "range": "2.64 eV, 115% of their mean size (0.42 eV without RPBE)", "signs": "agree"}, "in_rev-vdW-DF2": {"copies_by_their_bonds": {"C to 1 Co; C to 1 Co and 1 Si; N to 1 Co and 1 Si; N to 1 Si": 1}, "bonds_to_the_slab_Å": {"C–Co": "2.00 to 2.08", "C–Si": "2.42", "N–Co": "2.02", "N–Si": "1.80 to 1.88"}, "mean_bader_charge_e": -1.46, "work_function_eV": 3.91, "moment_of_the_cell_μB": 0.19, "largest_move_of_a_slab_atom_Å": 0.2, "structure_Å": "C 5.52 -2.81 3.40; C 4.75 -1.84 2.50; C 4.01 -0.78 3.30; N 5.71 -1.29 1.50; C 6.37 -0.08 1.70; C 7.80 -0.07 1.30; N 8.55 1.18 1.46; C 8.96 1.54 2.85; C 9.51 2.96 2.88; C 9.96 0.55 3.44"}}, {"copies": 2, "per_nm²": 1.3, "each_further_copy_eV": {"rev-vdW-DF2": -2.74, "r²SCAN+rVV10": -3.1, "optB88-vdW": -2.75, "RPBE": 0.07, "range": "3.17 eV, 146% of their mean size (0.36 eV without RPBE)", "signs": "differ, but only by RPBE's"}, "mean_of_all_copies_eV": {"rev-vdW-DF2": -2.77, "r²SCAN+rVV10": -3.13, "optB88-vdW": -2.75, "RPBE": -0.23}, "in_rev-vdW-DF2": {"copies_by_their_bonds": {"C to 1 Co (×2); N to 1 Co and 1 Si; N to 1 Si": 2}, "bonds_to_the_slab_Å": {"C–Co": "2.01 to 2.08", "N–Co": "2.01", "N–Si": "1.79 to 1.88"}, "to_the_nearest_other_copy_Å": "3.96", "mean_bader_charge_e": -1.5, "work_function_eV": 3.42, "largest_move_of_a_slab_atom_Å": 0.18, "structure_Å": "C 5.46 3.46 3.43; C 4.71 4.43 2.52; C 3.97 5.51 3.30; N 5.68 4.95 1.51; C 6.38 6.14 1.72; C 7.81 6.10 1.33; N 8.60 7.31 1.52; C 9.08 7.57 2.90; C 9.44 9.04 3.07; C 10.26 6.67 3.28; C 5.44 -2.79 3.42; C 4.70 -1.81 2.51; C 3.97 -0.73 3.30; N 5.67 -1.29 1.51; C 6.38 -0.10 1.72; C 7.81 -0.15 1.33; N 8.60 1.06 1.52; C 9.09 1.32 2.90; C 9.46 2.79 3.06; C 10.26 0.41 3.28"}}, {"copies": 3, "per_nm²": 1.9, "each_further_copy_eV": {"rev-vdW-DF2": -1.42, "r²SCAN+rVV10": -1.69, "optB88-vdW": -1.66, "RPBE": 1.3, "range": "2.99 eV, 197% of their mean size (0.27 eV without RPBE)", "signs": "differ, but only by RPBE's"}, "mean_of_all_copies_eV": {"rev-vdW-DF2": -2.32, "r²SCAN+rVV10": -2.65, "optB88-vdW": -2.39, "RPBE": 0.28}, "in_rev-vdW-DF2": {"copies_by_their_bonds": {"C to 1 Co (×2); N to 1 Co and 1 Si; N to 1 Si": 1, "C to 1 Co; N to 1 Si": 1, "C to 1 Co; C to 1 Co and 1 Si; N to 1 Co and 1 Si (×2)": 1}, "bonds_to_the_slab_Å": {"C–Co": "2.00 to 2.10", "C–Si": "2.41", "N–Co": "2.02 to 2.30", "N–Si": "1.75 to 1.90"}, "to_the_nearest_other_copy_Å": "3.45 to 3.51", "mean_bader_charge_e": -1.36, "work_function_eV": 3.48, "largest_move_of_a_slab_atom_Å": 0.19, "structure_Å": "C 5.10 -2.78 3.40; C 4.58 -1.67 2.50; C 3.98 -0.53 3.31; N 5.65 -1.26 1.55; C 6.34 -0.06 1.72; C 7.76 -0.09 1.31; N 8.53 1.13 1.49; C 8.70 1.64 2.87; C 9.81 2.69 2.92; C 8.94 0.53 3.90; C -0.42 10.10 4.25; C -0.63 10.72 2.87; C -0.13 12.17 2.83; N -0.02 9.92 1.81; C 1.31 9.36 1.96; C 1.45 8.04 2.59; N 0.54 7.16 2.81; C 1.05 5.96 3.52; C 1.33 6.31 4.99; C 0.07 4.79 3.46; C 8.43 8.86 3.49; C 9.26 7.84 2.72; C 9.58 6.63 3.60; N 8.62 7.46 1.43; C 7.83 6.22 1.31; C 6.40 6.24 1.69; N 5.73 5.02 1.56; C 4.71 4.59 2.58; C 4.59 5.55 3.75; C 5.07 3.19 3.07"}}, {"copies": 4, "per_nm²": 2.6, "each_further_copy_eV": {"rev-vdW-DF2": 0.46, "r²SCAN+rVV10": 0.21, "optB88-vdW": 0.26, "RPBE": 3.21, "range": "3.00 eV, 290% of their mean size (0.25 eV without RPBE)", "signs": "agree"}, "mean_of_all_copies_eV": {"rev-vdW-DF2": -1.63, "r²SCAN+rVV10": -1.94, "optB88-vdW": -1.73, "RPBE": 1.01}, "in_rev-vdW-DF2": {"copies_by_their_bonds": {"C to 1 Co; C to 1 Co and 1 Si; N to 1 Co and 1 Si (×2)": 2, "H to 1 Co; N to 1 Si": 1, "C to 1 Co; H to 1 Co; N to 1 Si": 1}, "bonds_to_the_slab_Å": {"C–Co": "1.97 to 2.12", "C–Si": "2.29 to 2.39", "H–Co": "1.77 to 1.79", "N–Co": "1.99 to 2.23", "N–Si": "1.79 to 1.96"}, "to_the_nearest_other_copy_Å": "3.09 to 3.24", "mean_bader_charge_e": -1.16, "work_function_eV": 3.23, "moment_of_the_cell_μB": 0.56, "largest_move_of_a_slab_atom_Å": 0.23, "structure_Å": "C 6.33 3.11 5.96; C 7.35 4.24 5.77; C 8.64 3.96 6.56; N 7.67 4.37 4.35; C 8.11 5.53 3.96; C 8.48 5.76 2.60; N 8.95 6.89 2.08; C 9.10 8.02 3.03; C 9.03 9.35 2.31; C 10.38 7.88 3.84; C 5.78 -2.04 3.85; C 4.88 -1.62 2.69; C 3.91 -0.54 3.17; N 5.73 -1.21 1.54; C 6.37 0.03 1.63; C 7.78 0.01 1.22; N 8.51 1.26 1.40; C 8.64 1.73 2.80; C 9.81 2.68 2.91; C 8.82 0.60 3.82; C 0.06 10.74 4.37; C -0.48 10.90 2.94; C -0.31 12.35 2.52; N 0.09 9.99 1.93; C 1.51 9.68 2.02; C 1.94 8.80 3.11; N 1.22 7.96 3.76; C 1.75 7.29 4.95; C 2.87 8.03 5.70; C 0.59 7.01 5.91; C 1.80 2.17 3.53; C 0.70 2.92 2.78; C 0.09 4.01 3.67; N 1.15 3.57 1.53; C 2.40 4.18 1.58; C 2.43 5.62 1.28; N 3.77 6.26 1.39; C 4.26 6.53 2.76; C 5.50 7.40 2.70; C 4.57 5.27 3.58"}}, {"copies": 5, "per_nm²": 3.2, "each_further_copy_eV": {"rev-vdW-DF2": 4.01, "r²SCAN+rVV10": 4.02, "optB88-vdW": 3.58, "RPBE": 6.96, "range": "3.38 eV, 73% of their mean size (0.44 eV without RPBE)", "signs": "agree"}, "mean_of_all_copies_eV": {"rev-vdW-DF2": -0.5, "r²SCAN+rVV10": -0.74, "optB88-vdW": -0.66, "RPBE": 2.2}, "in_rev-vdW-DF2": {"copies_by_their_bonds": {"N to 1 Co": 2, "C to 1 Co; C to 1 Co and 1 Si; N to 1 Co; N to 1 Co and 1 Si": 1, "C to 1 Co and 1 Si; N to 1 Co; N to 1 Si": 1, "C to 1 Co; N to 1 Co": 1}, "bonds_to_the_slab_Å": {"C–Co": "2.04 to 2.13", "C–Si": "2.42", "N–Co": "1.93 to 2.16", "N–Si": "1.75 to 1.82"}, "to_the_nearest_other_copy_Å": "2.79 to 3.13", "mean_bader_charge_e": -0.59, "work_function_eV": 3.21, "largest_move_of_a_slab_atom_Å": 0.34, "structure_Å": "C 2.41 8.14 7.03; C 3.76 8.44 6.37; C 4.90 7.73 7.10; N 3.65 8.24 4.93; C 4.39 7.35 4.33; C 4.39 7.18 2.89; N 5.03 6.22 2.22; C 5.60 5.22 3.15; C 6.95 5.68 3.66; C 5.73 3.85 2.57; C 13.03 2.89 3.97; C 13.93 3.04 2.74; C 14.93 4.16 2.94; N 13.21 3.12 1.41; C 12.00 2.26 1.32; C 12.34 0.87 1.72; N 11.41 0.02 2.16; C 11.80 -0.92 3.23; C 13.27 -0.95 3.57; C 11.08 -0.51 4.53; C 5.35 1.83 6.90; C 4.54 2.53 5.79; C 3.82 3.75 6.38; N 3.55 1.58 5.30; C 3.62 0.95 4.20; C 4.44 1.03 2.94; N 5.00 0.03 2.33; C 5.11 -1.25 3.08; C 5.22 -1.19 4.61; C 3.93 -2.11 2.67; C 9.97 8.75 3.79; C 8.62 8.72 3.09; C 7.52 8.99 4.11; N 8.52 9.68 1.95; C 8.57 10.93 2.26; C 8.09 12.03 1.43; N 8.77 13.26 1.70; C 8.10 14.18 2.60; C 8.84 15.48 2.67; C 7.96 13.64 4.03; C 9.24 4.02 6.09; C 9.78 5.33 5.50; C 10.67 6.02 6.54; N 10.59 5.06 4.32; C 10.41 5.65 3.20; C 11.54 5.68 2.23; N 11.99 6.97 2.05; C 13.31 7.20 2.66; C 13.21 6.91 4.17; C 13.73 8.65 2.54"}}], "denser_layers": "The search stopped once further copies bound over 3.5 eV more weakly than a lone one on PET-MAD. Beyond 4 in the cell further copies are unbound against iPr-dad(g) in every method, so those rows are forced packings. A real layer may saturate well before that.", "whether_the_methods_agree_on_further_copies": {"margin_eV": 0.05, "on_each_member's_sign": {"agree": 3, "disagree": 2}, "on_each_pair's_order": {"agree": 9, "disagree": 0, "too_close_to_tell": 1}}, "notes_on_the_results": {"doubts": ["The layer of 1 has a moment, but r²SCAN+rVV10 would make the whole slab a magnet. So that method ran without spin, and its energy includes rev-vdW-DF2's change with spin, of -0.00 eV.", "The layer of 4 has a moment, but r²SCAN+rVV10 would make the whole slab a magnet. So that method ran without spin, and its energy includes rev-vdW-DF2's change with spin, of -0.01 eV."]}, "run_times": ["a search for a fragment's layers with the learned potential PET-MAD (284 atoms): 8,229 s on 16 vCPUs (AMD EPYC).", "anneals by molecular dynamics, and relaxations with a learned potential, and not DFT, 5 runs (154 to 258 atoms): 117 to 173 s each on one shared H100.", "relaxations with a learned potential, and not DFT, 5 runs (154 to 258 atoms): 2 to 6 s each on one shared H100.", "rev-vdW-DF2 relaxation of a slab in our DFT code, 22 runs (128 to 258 atoms): 64 to 1,244 s each on 16 vCPUs (AMD EPYC, Intel Xeon).", "rev-vdW-DF2 single point on a slab in our DFT code, with a search for lower electronic states, 9 runs (128 to 258 atoms): 68 to 4,247 s each on 16 vCPUs (AMD EPYC, Intel Xeon).", "r²SCAN+rVV10 single point on a slab in our DFT code, with a search for lower electronic states, 6 runs (128 to 258 atoms): 351 to 553 s each on 16 vCPUs (AMD EPYC).", "optB88-vdW single point on a slab in our DFT code, with a search for lower electronic states, 5 runs (128 to 258 atoms): 91 to 1,454 s each on 16 vCPUs (AMD EPYC, Intel Xeon).", "RPBE single point on a slab in our DFT code, with a search for lower electronic states, 5 runs (128 to 258 atoms): 64 to 1,697 s each on 16 vCPUs (AMD EPYC).", "optB88-vdW single point on a slab in our DFT code, with a search for lower electronic states (232 atoms): 2,567 s on 32 vCPUs (Intel Xeon).", "RPBE single point on a slab in our DFT code, with a search for lower electronic states (232 atoms): 978 s on 32 vCPUs (AMD EPYC)."]}